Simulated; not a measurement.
{"formula": "Sr3Au2In", "space_group": "P4/mmm", "property": "Mössbauer parameters", "of": {"nucleus": "197Au"}, "method": {"name": "r²SCAN", "program": "dft", "known_error": "Those of linear gold(I) were 11 to 38% too small, and those of square-planar gold(III) up to 1.9 mm/s off, most of all where the measured one is near zero."}, "notes": ["Spin–orbit coupling is left out, which can move the gradients at and beside Au and In. In our tests it moved some heavy elements' by next to nothing, and Bi's in Bi₂Se₃ by over half.", "The line was fitted to shifts from −1.47 to +2.45 mm/s, so one outside that range may be further off."], "values": {"sites": {"Au": {"isomer_shift_mm_per_s": null, "quadrupole_splitting_mm_per_s": -0.17, "Vzz_1e21_V_per_m2": -1.59, "asymmetry": 0, "Vzz_axis": "along c"}}}, "structure": {"cell": {"a": 3.815, "c": 12.142}, "sites": [["Sr", "1a", 0, 0, 0], ["Sr", "2g", 0, 0, 0.3152], ["Au", "2h", 0.5, 0.5, 0.1588], ["In", "1d", 0.5, 0.5, 0.5]], "relaxed_in": "r²SCAN", "starting_structure": "a calculated one from the Alexandria database"}, "ground_state": {"method": "r²SCAN", "program": "dft", "energy_above_hull_meV_per_atom": 54, "magnetic_order": "none"}, "notes_on_the_results": {"notes": ["The parameters are for atoms at rest. Velocities are for the γ ray of 77.3 keV. The splitting has the sign of eQVzz, for the ground level's tabulated quadrupole moment Q of +547 mb (Stone, IAEA, INDC(NDS)-0833, 2021).", "At Au the isomer shift comes out as +6.88 mm/s.", "By Löwdin's projections in the DFT code, Au's d orbitals hold 9.71 electrons, and dxy + dx²−y² − (dxz + dyz)/2 − dz² is 0.00, with z along the axis of Vzz. These counts move charge from anions to cations, so they compare only between sites with like neighbours, and to about 0.03 electron. A positive imbalance makes Vzz more positive, but uneven p orbitals, which aren't counted, often outweigh it.", "The isomer shift is against a source in Pt, from the density at the nucleus by a straight line that is fitted to the measured shifts of 12 sites. It misses those by nearly a fifth of their range, so the shift isn't given as a value."]}, "run_times": {"this_property": ["r²SCAN single point with electric field gradients (6 atoms, 2,250 k-points): 72 s on 4 vCPUs (Intel Xeon).", "r²SCAN single point with electric field gradients on a coarser k-mesh as a check (6 atoms, 1,152 k-points): 49 s on 4 vCPUs (Intel Xeon).", "r²SCAN single point (6 atoms, 486 k-points): 15 s on 4 vCPUs (AMD EPYC).", "Together these used 9.1 vCPU-minutes."]}}